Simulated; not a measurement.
{"material": "amorphous SiO₂/largely crystalline HfO₂ with an oxide layer of 75% Ge and 25% Po", "family": "dipole layers between amorphous silica and largely crystalline hafnia", "design": {"dopant": "Po", "codopant": "Ge", "share": 75}, "added_cations_1e14_per_cm2": {"Ge": 5.44, "Po": 1.81}, "method": "Learned potentials made this structure. NEP89 quenched the two films, and PET-MAD relaxed them, and then, with every mass set to 25 u, melted the middle of the stack at 5000 K, held it at 3200 K for 4.5 ps, cooled it to 1400 K in 9 ps and then to 100 K, and relaxed it. r²SCAN at 500 eV (PAW, Γ point, dipole correction) then relaxed it for up to 12 steps, towards 0.12 eV/Å. Atoms tagged 0 stayed where the potentials put them, and those tagged 2 moved as one body. The undoped stacks' and crystalline oxides' values were calculated beforehand in the DFT code, with the same PAW files. A threshold shift is the vacuum step of a blank, which is the same stack with a layer of HfO₂, less this stack's.", "check_against_measurements": "This method missed its check: for six elements, differences between mean shifts were 0.32 V off, where 0.25 was allowed and predicting no change gives 0.44. That supports a large change's direction, and not its size. The other quantities are unchecked. No measured shift was compared for Ge. No measured shift was compared for Po.", "limits": "There is no silicon channel, gate metal or fixed charge, and the layer was put at the interface by hand. The potentials have no explicit long-range electrostatics. PET-MAD's energies favour large dipoles more than r²SCAN's do, so it probably exaggerates differences between layers. The slab's free faces can set its gap. The melt's height is fixed by an assumed volume for each oxide, which the added thickness mostly repeats.", "note": "This is one small glass. Its step scatters from glass to glass by 0.6 to 1.2 V, depending on the layer, so only the mean of many is a prediction. A state's shares are as the DFT code divides it among the atoms, and another division would give other shares.", "zero_of_the_shifts": "The blank only adds HfO₂ to HfO₂, which should shift nothing, yet its vacuum step lies 0.26 ± 0.05 V from that of the stack with no layer, for an unknown cause. So the zero of these shifts is unsure by about that much, and those from the blank were mostly more negative than the measured ones.", "threshold_shift_of_all_cells_V": {"mean": -0.609, "standard_error": 0.074, "cells": 126, "mean_from_the_stack_with_no_layer": -0.348}, "r2SCAN": {"vacuum_step_hafnia_less_silica_eV": -1.801, "slab_gap_eV": 3.832, "highest_filled_state_shares": {"Si": 0.02, "O": 0.95, "Hf": 0.02, "Ge": 0.0, "Po": 0.01}, "lowest_empty_state_shares": {"Si": 0.0, "O": 0.42, "Hf": 0.51, "Ge": 0.01, "Po": 0.06}, "threshold_shift_V": 0.273, "largest_force_left_eV_per_angstrom": 0.08, "dopants": {"Ge": {"effective_coordination_number": 4.23, "oxygen_bond_angstrom": 1.765, "share_of_its_oxygens_on_Si": 0.38, "share_of_its_oxygens_on_Hf": 0.54}, "Po": {"effective_coordination_number": 3.42, "oxygen_bond_angstrom": 2.046, "share_of_its_oxygens_on_Si": 0.29, "share_of_its_oxygens_on_Hf": 0.71}}, "Si_O_Si_bridges": 40, "oxygens_on_one_Si": 16, "O_O_bonds": 0}, "structure_from_the_learned_potentials": {"cell_angstrom": [10.5, 10.5, 29.0], "elements": "Si O O O O O O O O O Si O Si O O Si Si Si O O O O Si O O O O O Si O O Si O O O Si Si O O O O O O O O Si O Si O O Si Si Si O Si Si Si Si O O Si O O Si O O O Si O O Si O O O Hf Hf Hf O O Hf Hf O O O O Hf O O O Hf O O Hf O O O Hf O O Hf Hf Hf O Hf O O O O Hf O Hf O O O Hf Hf O O O O Hf O Hf O Hf O O O O Hf O O O O O O O Hf O O O O Hf Hf O O O O O O Ge Ge O Ge Po Po O O O Ge Ge O O O O Ge O O", "tags": "101111111000101100001001001001001111110001001000101111111000110011000111211211111111222211121212121221211221222221112122212122121222112111211222111111111111111111111111", "positions_angstrom": [[6.527, 4.053, 11.229], [1.604, 3.578, 8.542], [9.095, 1.397, 9.744], [0.688, 5.519, 9.997], [7.145, 5.211, 12.212], [8.029, 9.62, 9.689], [7.457, 9.869, 12.35], [5.754, 4.685, 9.996], [5.539, 9.69, 10.559], [5.848, 6.997, 8.905], [1.526, 3.075, 7.009], [8.261, 9.441, 5.278], [9.067, 2.519, 10.914], [1.726, 1.472, 6.944], [9.454, 6.608, 11.695], [10.101, 6.71, 10.161], [8.939, 3.014, 5.924], [4.393, 4.19, 6.951], [9.164, 0.213, 7.401], [5.529, 4.785, 5.893], [4.008, 1.251, 9.91], [5.599, 0.946, 6.107], [9.341, 0.075, 5.784], [0.332, 0.769, 12.613], [7.541, 5.536, 7.462], [2.897, 3.779, 6.346], [3.343, 1.904, 16.767], [0.413, 10.182, 5.522], [8.28, 0.438, 8.722], [2.227, 6.511, 12.718], [4.138, 5.215, 8.184], [7.196, 8.347, 5.91], [2.683, 3.75, 10.837], [7.074, 7.616, 11.13], [1.228, 0.047, 10.387], [8.416, 2.222, 14.071], [1.531, 9.251, 9.421], [5.385, 2.986, 11.819], [1.435, 9.415, 7.762], [3.192, 10.084, 5.873], [8.231, 4.339, 5.221], [8.635, 2.261, 12.467], [5.116, 2.912, 7.647], [6.744, 0.899, 8.436], [8.757, 6.672, 9.278], [7.1, 5.345, 5.903], [7.702, 2.66, 6.948], [7.386, 6.855, 8.406], [3.094, 9.059, 9.861], [7.171, 6.848, 5.223], [1.243, 3.987, 10.066], [4.84, 5.872, 9.484], [1.725, 0.265, 11.951], [7.809, 3.43, 10.466], [4.302, 10.159, 9.676], [7.844, 6.694, 12.231], [7.04, 9.237, 10.936], [1.708, 10.411, 6.505], [7.702, 8.119, 7.44], [9.097, 1.572, 5.132], [4.562, 5.594, 14.889], [3.537, 4.403, 15.352], [4.488, 10.1, 8.102], [6.295, 1.896, 7.245], [0.508, 8.058, 9.895], [2.2, 9.448, 12.787], [5.653, 8.899, 5.928], [4.717, 10.113, 6.493], [10.487, 3.394, 6.435], [0.048, 3.18, 10.816], [3.827, 6.689, 12.336], [3.98, 6.435, 10.729], [4.698, 5.924, 23.867], [0.715, 6.307, 20.314], [5.073, 7.715, 19.692], [6.137, 9.427, 22.341], [0.124, 0.764, 19.204], [5.734, 2.43, 16.13], [9.897, 2.131, 14.793], [6.971, 0.686, 19.603], [1.873, 7.754, 19.544], [3.727, 2.624, 20.277], [6.516, 2.56, 20.203], [3.508, 9.013, 19.799], [2.257, 5.926, 23.816], [0.887, 2.426, 22.335], [9.949, 9.426, 23.867], [5.022, 0.677, 22.049], [3.376, 6.426, 19.39], [5.195, 0.624, 16.673], [6.155, 9.4, 20.302], [10.271, 7.676, 22.053], [3.74, 8.812, 14.627], [5.023, 7.675, 22.054], [5.986, 5.289, 15.615], [10.273, 4.177, 22.051], [7.56, 9.41, 14.267], [2.257, 2.427, 23.809], [7.82, 7.467, 13.629], [8.803, 4.175, 23.444], [6.14, 2.426, 22.346], [8.1, 3.867, 19.53], [9.949, 5.926, 23.867], [9.439, 7.372, 19.965], [1.758, 0.816, 15.034], [5.022, 4.175, 22.053], [2.298, 0.674, 21.854], [7.843, 3.599, 14.694], [0.888, 5.927, 22.341], [2.257, 9.43, 23.814], [3.55, 4.174, 23.442], [7.508, 2.429, 23.823], [7.55, 4.172, 21.86], [3.481, 9.97, 16.455], [4.077, 4.524, 19.97], [10.423, 8.238, 16.319], [7.55, 0.681, 21.86], [8.326, 8.398, 16.257], [7.549, 7.676, 21.859], [4.698, 9.425, 23.865], [3.551, 0.674, 23.439], [0.474, 1.85, 17.375], [6.137, 5.925, 22.343], [8.327, 5.872, 19.712], [3.552, 7.674, 23.442], [7.507, 9.429, 23.814], [8.534, 8.97, 19.068], [2.3, 4.178, 21.855], [0.62, 9.332, 20.21], [8.802, 7.675, 23.443], [9.951, 2.425, 23.864], [10.271, 0.675, 22.049], [5.648, 9.675, 15.128], [0.906, 2.084, 20.298], [4.698, 2.423, 23.868], [0.244, 7.463, 18.19], [8.753, 1.584, 19.3], [3.459, 0.744, 20.007], [7.508, 5.927, 23.816], [10.428, 6.708, 14.989], [5.675, 5.81, 20.284], [2.3, 7.676, 21.859], [0.887, 9.426, 22.339], [8.803, 0.676, 23.444], [0.576, 9.952, 17.148], [7.649, 0.91, 14.55], [1.934, 4.298, 17.606], [9.997, 3.989, 18.922], [4.575, 4.179, 18.105], [4.554, 5.532, 13.254], [0.196, 0.635, 14.343], [2.009, 0.549, 16.779], [1.713, 8.432, 15.085], [3.435, 3.646, 16.905], [0.721, 7.742, 13.352], [0.046, 3.777, 17.037], [9.784, 9.62, 14.584], [4.092, 7.056, 15.396], [2.172, 0.524, 18.605], [3.806, 2.424, 11.199], [6.771, 3.812, 16.062], [2.897, 1.372, 12.264], [4.427, 8.08, 12.881], [7.637, 3.912, 17.591], [7.036, 0.03, 17.551], [7.442, 8.81, 17.682], [6.015, 7.878, 17.982], [5.045, 0.77, 18.736]]}, "structure_after_r2SCAN": {"cell_angstrom": [10.5, 10.5, 29.0], "elements": "Si O O O O O O O O O Si O Si O O Si Si Si O O O O Si O O O O O Si O O Si O O O Si Si O O O O O O O O Si O Si O O Si Si Si O Si Si Si Si O O Si O O Si O O O Si O O Si O O O Hf Hf Hf O O Hf Hf O O O O Hf O O O Hf O O Hf O O O Hf O O Hf Hf Hf O Hf O O O O Hf O Hf O O O Hf Hf O O O O Hf O Hf O Hf O O O O Hf O O O O O O O Hf O O O O Hf Hf O O O O O O Ge Ge O Ge Po Po O O O Ge Ge O O O O Ge O O", "tags": "101111111000101100001001001001001111110001001000101111111000110011000111211211111111222211121212121221211221222221112122212122121222112111211222111111111111111111111111", "positions_angstrom": [[6.532, 4.051, 11.226], [1.604, 3.578, 8.542], [9.096, 1.401, 9.736], [0.696, 5.518, 9.989], [7.156, 5.213, 12.204], [8.046, 9.609, 9.671], [7.481, 9.882, 12.307], [5.748, 4.694, 10.009], [5.547, 9.683, 10.554], [5.848, 6.997, 8.905], [1.526, 3.075, 7.009], [8.261, 9.441, 5.278], [9.073, 2.529, 10.892], [1.726, 1.472, 6.944], [9.466, 6.612, 11.675], [10.114, 6.711, 10.137], [8.939, 3.014, 5.924], [4.393, 4.19, 6.951], [9.164, 0.213, 7.401], [5.529, 4.785, 5.893], [4.016, 1.241, 9.923], [5.599, 0.946, 6.107], [9.341, 0.075, 5.784], [0.311, 0.725, 12.562], [7.541, 5.536, 7.462], [2.897, 3.779, 6.346], [3.316, 1.831, 16.617], [0.413, 10.182, 5.522], [8.28, 0.438, 8.722], [2.168, 6.485, 12.634], [4.138, 5.215, 8.184], [7.196, 8.347, 5.91], [2.692, 3.746, 10.833], [7.092, 7.614, 11.098], [1.257, 0.057, 10.358], [8.405, 2.221, 14.034], [1.548, 9.251, 9.409], [5.398, 2.973, 11.815], [1.435, 9.415, 7.762], [3.192, 10.084, 5.873], [8.231, 4.339, 5.221], [8.628, 2.251, 12.435], [5.116, 2.912, 7.647], [6.744, 0.899, 8.436], [8.772, 6.669, 9.261], [7.1, 5.345, 5.903], [7.702, 2.66, 6.948], [7.386, 6.855, 8.406], [3.105, 9.044, 9.858], [7.171, 6.848, 5.223], [1.256, 3.986, 10.063], [4.838, 5.87, 9.468], [1.733, 0.264, 11.928], [7.821, 3.454, 10.451], [4.309, 10.151, 9.673], [7.85, 6.69, 12.2], [7.049, 9.234, 10.904], [1.708, 10.411, 6.505], [7.702, 8.119, 7.44], [9.097, 1.572, 5.132], [4.499, 5.579, 14.806], [3.471, 4.396, 15.275], [4.488, 10.1, 8.102], [6.295, 1.896, 7.245], [0.522, 8.063, 9.906], [2.198, 9.444, 12.754], [5.653, 8.899, 5.928], [4.717, 10.113, 6.493], [10.487, 3.394, 6.435], [0.057, 3.183, 10.812], [3.769, 6.657, 12.265], [3.923, 6.423, 10.666], [4.644, 5.84, 23.732], [0.654, 6.244, 20.182], [5.003, 7.613, 19.568], [6.083, 9.343, 22.205], [0.092, 0.689, 19.106], [5.656, 2.445, 15.991], [9.896, 2.12, 14.732], [6.947, 0.608, 19.464], [1.806, 7.662, 19.363], [3.688, 2.518, 20.216], [6.48, 2.473, 20.08], [3.433, 8.91, 19.63], [2.202, 5.842, 23.681], [0.832, 2.342, 22.2], [9.895, 9.342, 23.732], [4.968, 0.593, 21.914], [3.298, 6.324, 19.276], [5.165, 0.606, 16.517], [6.054, 9.332, 20.163], [10.217, 7.592, 21.917], [3.67, 8.803, 14.518], [4.969, 7.591, 21.919], [5.932, 5.288, 15.513], [10.218, 4.093, 21.916], [7.531, 9.417, 14.212], [2.202, 2.342, 23.673], [7.83, 7.48, 13.585], [8.748, 4.09, 23.309], [6.086, 2.342, 22.21], [8.04, 3.814, 19.415], [9.895, 5.841, 23.732], [9.383, 7.315, 19.847], [1.73, 0.698, 14.978], [4.968, 4.09, 21.918], [2.244, 0.589, 21.718], [7.85, 3.602, 14.66], [0.833, 5.842, 22.206], [2.202, 9.345, 23.679], [3.496, 4.089, 23.306], [7.453, 2.344, 23.688], [7.496, 4.087, 21.725], [3.483, 9.902, 16.397], [4.008, 4.419, 19.86], [10.372, 8.165, 16.208], [7.496, 0.597, 21.725], [8.281, 8.327, 16.167], [7.495, 7.591, 21.724], [4.643, 9.341, 23.729], [3.496, 0.59, 23.304], [0.388, 1.729, 17.255], [6.082, 5.84, 22.208], [8.274, 5.81, 19.619], [3.497, 7.59, 23.307], [7.453, 9.345, 23.679], [8.453, 8.92, 18.971], [2.246, 4.093, 21.72], [0.553, 9.23, 20.08], [8.747, 7.591, 23.308], [9.896, 2.34, 23.729], [10.217, 0.591, 21.914], [5.589, 9.679, 14.975], [0.791, 2.056, 20.183], [4.644, 2.339, 23.732], [0.122, 7.34, 18.054], [8.707, 1.478, 19.133], [3.512, 0.632, 19.899], [7.453, 5.843, 23.681], [10.388, 6.65, 14.864], [5.611, 5.717, 20.156], [2.245, 7.591, 21.723], [0.833, 9.342, 22.204], [8.748, 0.591, 23.308], [0.655, 9.783, 17.146], [7.625, 0.917, 14.519], [1.904, 4.148, 17.535], [9.936, 3.918, 18.81], [4.542, 4.086, 18.009], [4.499, 5.498, 13.172], [0.166, 0.609, 14.287], [2.004, 0.453, 16.725], [1.672, 8.362, 15.014], [3.416, 3.564, 16.791], [0.693, 7.709, 13.279], [0.028, 3.672, 16.967], [9.746, 9.608, 14.555], [4.035, 7.045, 15.295], [2.166, 0.559, 18.547], [3.813, 2.422, 11.198], [6.711, 3.812, 15.972], [2.879, 1.39, 12.265], [4.378, 8.045, 12.8], [7.552, 3.894, 17.5], [6.973, -0.065, 17.396], [7.376, 8.726, 17.579], [5.977, 7.758, 17.874], [5.033, 0.751, 18.588]]}, "run_times": ["melt and quench of 2 cells with the learned potential PET-MAD, 64 runs (168 atoms): 3,401 to 5,595 s each on 4 vCPUs (AMD EPYC, Intel Xeon).", "r²SCAN relaxation, 128 runs (168 atoms): 415 to 2,333 s each on 16 vCPUs (AMD EPYC, Intel Xeon).", "HSE06 single point, 4 runs (168 atoms): 967 to 1,011 s each on 16 vCPUs (AMD EPYC)."]}